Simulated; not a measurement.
{"formula": "MoPt", "space_group": "Pmma", "property": "relaxed structure and ground state", "method": {"name": "LDA", "program": "dft", "in_general": "The crystal is relaxed with density functional theory in a plane-wave PAW code, using LDA, the local density approximation, with spin. DFT starts from a learned potential's guess (PET-MAD or PET-OMat) where that lies near the starting structure, and from the starting structure too where the guess goes far. A few collinear magnetic orders are tried wherever a moment survives, and the relaxation keeps the starting symmetry unless such an order lowers it. All this is at 0 K, for perfectly ordered crystals, without zero-point energy, spin–orbit coupling, a Hubbard U or long-range dispersion forces.", "caveats": ["Its PAW files were made for PBE, and in tests two programs' LDA formation energies typically differed by 0.01 eV per atom, and by 0.02 in oxides."]}, "structure": {"cell": {"a": 4.429, "b": 2.703, "c": 4.885}, "sites": [["Mo", "2e", 0.25, 0, 0.1637], ["Pt", "2f", 0.25, 0.5, 0.6643]], "relaxed_in": "LDA", "starting_structure": "a calculated one from the Materials Project", "before_relaxation": {"space_group": "Pmma", "cell": {"a": 4.477, "b": 2.734, "c": 4.958}, "sites": [["Mo", "2e", 0.25, 0, 0.1618], ["Pt", "2f", 0.25, 0.5, 0.6627]]}}, "values": {"volume_Å3_per_atom": 14.62, "density_g_per_cm3": 16.52, "formation_energy_eV_per_atom": -0.376, "band_gap_eV": 0.0, "magnetic_order": "none"}, "notes_on_the_results": {"notes": ["Relaxed MoPt: space group Pmma, 4 atoms in the primitive cell, 14.62 Å³ per atom, 16.52 g/cm³", "Neighbours: Mo has 4 Mo (2 at 2.70 and 2 at 2.73 Å) and 8 Pt (4 at 2.73 and 4 at 2.79 Å) [anticuboctahedron]. Pt has 4 Pt (2 at 2.70 and 2 at 2.74 Å) and 8 Mo (4 at 2.73 and 4 at 2.79 Å) [anticuboctahedron].", "Formation energy: −0.376 eV per atom, from bcc Mo (space group Im-3m) and fcc Pt (space group Fm-3m).", "Magnetism: no moments. No lower state came from starting with parallel or opposed spins.", "Band gap (LDA): none, so it is a metal. The density of states at the Fermi level, averaged over about 0.1 eV, is 0.80 per eV per atom."]}, "run_times": {"this_calculation": ["LDA single point, 12 runs: from 3 s (4 atoms, 160 k-points, spin-polarised) to 12 s (8 atoms, 256 k-points, spin-polarised, light settings) on 4 vCPUs (AMD EPYC), summing to 73 s.", "LDA relaxation (4 atoms, 660 k-points, 7 steps): 7 s on 4 vCPUs (AMD EPYC).", "LDA relaxation (4 atoms, 3,520 k-points, 6 steps): 13 s on 16 vCPUs (AMD EPYC).", "LDA single point with band energies (4 atoms, 756 k-points, bands at 584 k-points): 8 s on 4 vCPUs (AMD EPYC).", "Together these used 9.3 vCPU-minutes."]}}